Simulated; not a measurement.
{"formula": "VTe2", "space_group": "R3m", "property": "plasma frequency and Fermi velocity", "method": {"name": "r²SCAN+rVV10", "program": "The DFT code and BoltzTraP2 26.3.1", "known_error": "In our tests on 28 metals, its plasma frequencies missed the measured ones by 13% in the median and were mostly too high, most of all in the magnets Fe and FeSn, at 1.7 and 2.6 times the measured."}, "notes": ["BoltzTraP2 interpolated the bands from 420 irreducible k-points. The sums over the Fermi surface are at 300 K, without spin–orbit coupling. The plasma frequency is Drude's, unscreened. All electrons are taken to have one mean free path λ, which isn't calculated. Correlations that make electrons heavier are left out.", "These are the figures of the magnetic order that is given, and can change much with that order.", "The remaining notes are on the crystal's structure and ground state.", "r²SCAN+rVV10 can give a metal moments that are too large, or that the real one lacks, and can choose the wrong order."], "caution": "Some of these results are doubtful; see the notes after them.", "values": {"plasma_frequency_eV": 0.41, "rms_fermi_velocity_1e5_m_per_s": 1.38, "resistivity_times_mean_free_path_1e-16_ohm_m2": 437, "lowest_plasma_frequency_eV": 0.37, "highest_plasma_frequency_eV": 0.5, "resistivity_times_mean_free_path_along_best_axis_1e-16_ohm_m2": 374, "resistivity_times_mean_free_path_along_worst_axis_1e-16_ohm_m2": 478}, "structure": {"cell": {"a": 3.613, "c": 20.772}, "sites": [["V", "3a", 0, 0, 0], ["Te", "3a", 0, 0, 0.2502], ["Te", "3a", 0, 0, 0.4168]], "relaxed_in": "r²SCAN+rVV10", "starting_structure": "a calculated one from the Open Quantum Materials Database"}, "ground_state": {"method": "r²SCAN+rVV10", "program": "dft", "energy_above_hull_meV_per_atom": 136, "magnetic_order": "antiferromagnetic", "kind_of_order_is_decided_in_this_method": false}, "notes_on_the_results": {"notes": ["The plasma frequency is 0.37 eV in the ab plane and 0.50 along c, with a root mean square of 0.41. On their own k-mesh, these sums have 0.090 states per eV and atom at the Fermi level.", "The resistivity times λ is 478 × 10⁻¹⁶ Ω m² in the ab plane and 374 along c, with a harmonic mean of 437.", "In this method it has few carriers, whose number rests on a slight overlap of the bands, so these figures are only rough.", "The remaining notes are on the crystal's structure and ground state.", "The crystal lies 136 meV per atom above another structure of this formula, one built by analogy with a form of MnTe₂, in space group Pa-3.", "Another structure of this formula, one from the Materials Project in space group P-3m1, lies 33 meV per atom below the crystal.", "The magnetic order is undecided, since the lowest states are too close to rank with confidence.", "The V ions lie on a symmetry axis and, by a rough count from the net moment, may have their d level partly filled, and no run started from a Jahn–Teller distortion that alternates from ion to ion. So r²SCAN+rVV10 could have missed a gap that needs such a distortion, or an order of the orbitals or charges.", "The ground state's bands, in r²SCAN+rVV10, touch or overlap only slightly, and that functional can close a real gap."]}, "run_times": {"this_property": ["r²SCAN+rVV10 single point with band energies, 5 runs (6 atoms, 1,600 k-points, spin-polarised): from 22 s (bands at 72 k-points) to 41 s (bands at 420 k-points) on 16 vCPUs (AMD EPYC), summing to 2.7 min.", "BoltzTraP2, band interpolation and Boltzmann transport, 3 runs (6 atoms, 12 bands): from 3 s (72 irreducible k-points) to 4 s (420 irreducible k-points) on 4 vCPUs, summing to 10 s.", "Together these used 43 vCPU-minutes."]}}